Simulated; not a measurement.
{"formula": "Ba2Pd3AuGa4", "space_group": "P-4m2", "property": "electric field gradients and quadrupole couplings", "method": {"name": "r²SCAN", "program": "our DFT code", "known_error": "These runs use's own PAW data, which differ from the ground state's."}, "notes": ["The gradients are for atoms at rest. Vzz is the tensor's principal value of largest size. A coupling is the size of eQVzz/h, for the isotope's tabulated quadrupole moment Q (Stone, IAEA, INDC(NDS)-0833, 2021). A site's number counts its element's sites in the structure's order.", "Spin–orbit coupling is left out, which can move the gradients at and beside Au. In our tests it moved some heavy elements' by next to nothing, and Bi's in Bi₂Se₃ by over half."], "caution": "Some of these results are doubtful; see the notes after them.", "structure": {"cell": {"a": 4.574, "c": 10.358}, "sites": [["Ba", "2g", 0, 0.5, 0.2489], ["Pd", "1a", 0, 0, 0], ["Pd", "2g", 0, 0.5, 0.6218], ["Au", "1b", 0.5, 0.5, 0], ["Ga", "1c", 0.5, 0.5, 0.5], ["Ga", "1d", 0, 0, 0.5], ["Ga", "2g", 0, 0.5, 0.8796]], "relaxed_in": "r²SCAN", "starting_structure": "a calculated one from the Alexandria database"}, "values": {"sites": {"Ba": {"Vzz_1e21_V_per_m2": 1.16, "asymmetry": 0.77, "isotope": "137Ba", "quadrupole_coupling_size_MHz": 6.61, "highest_NQR_line_MHz": 3.61}, "Pd1": {"Vzz_1e21_V_per_m2": 8.11, "asymmetry": 0.0, "isotope": "105Pd", "quadrupole_coupling_size_MHz": 129, "highest_NQR_line_MHz": 38.8}, "Pd2": {"Vzz_1e21_V_per_m2": -4.3, "asymmetry": 0.04, "isotope": "105Pd", "quadrupole_coupling_size_MHz": 68.6, "highest_NQR_line_MHz": 20.6}, "Au": {"Vzz_1e21_V_per_m2": 20.8, "asymmetry": 0.0, "Vzz_axis": "along c", "isotope": "197Au", "quadrupole_coupling_size_MHz": 275, "highest_NQR_line_MHz": 138}, "Ga1": {"Vzz_1e21_V_per_m2": 0.13, "asymmetry": 0.0, "isotope": "69Ga", "quadrupole_coupling_size_MHz": 0.526, "highest_NQR_line_MHz": 0.263}, "Ga2": {"Vzz_1e21_V_per_m2": null}, "Ga3": {"Vzz_1e21_V_per_m2": -1.98, "asymmetry": 0.11, "isotope": "69Ga", "quadrupole_coupling_size_MHz": 8.19, "highest_NQR_line_MHz": 4.1}}}, "ground_state": {"method": "r²SCAN", "program": "our DFT code", "energy_above_hull_meV_per_atom": 56, "magnetic_order": "none"}, "notes_on_the_results": {"notes": ["In 10²¹ V/m², Vzz comes out as +0.03 (asymmetry 0.00) at Ga2. That isn't given as a value, since it changes much with the k-points.", "By Löwdin's projections in our DFT code, Au's d orbitals hold 9.58 electrons, and dxy + dx²−y² − (dxz + dyz)/2 − dz² is −0.02, with z along the axis of Vzz. These counts move charge from anions to cations, so they compare only between sites with like neighbours, and to about 0.03 electron. A positive imbalance makes Vzz more positive, but uneven p orbitals, which aren't counted, often outweigh it.", "The gradient at Pd1 and Pd2 is what is left of large parts that cancel. In our repeats of gradients over 0.3 × 10²¹ V/m² that passed our other checks, our DFT code's and VASP's sizes differed by over a quarter at 3 of 36 sites of Pd.", "The gradient at Au is less sure than the known error says. Those of linear gold(I) were 11 to 38% too small, and those of square-planar gold(III) up to 1.9 mm/s off, most of all where the measured one is near zero.", "At Ba, Pd1, Pd2, Ga1 and Ga3, a coarser mesh of k-points may change the gradient by up to a quarter, or by 0.04 × 10²¹ V/m² where it is small."]}, "run_times": {"this_property": ["Our DFT code, r²SCAN single point with electric field gradients (10 atoms, 1,800 k-points): 3.4 min on 4 vCPUs (Intel Xeon).", "Our DFT code, r²SCAN single point with electric field gradients on a coarser k-mesh as a check (10 atoms, 864 k-points): 61 s on 4 vCPUs (Intel Xeon).", "Our DFT code, r²SCAN single point (10 atoms, 384 k-points): 37 s on 4 vCPUs (AMD EPYC).", "Together these used 20 vCPU-minutes."]}}